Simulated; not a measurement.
{"formula": "Ni2N", "space_group": "P4/mmm", "property": "Bader charges", "method": {"name": "r²SCAN, with Bader's analysis of the density", "program": "our DFT code", "known_error": "In our tests on over 100 crystals, our DFT code's and VASP's mean charges of an element differed by 0.01 e in the median, and by about 0.3 e at most, in perchlorates, where our DFT code's match a calculation with all the electrons."}, "notes": ["Sites are numbered by element in the order of the structure's list, and are given only where an element's atoms differ by 0.05 e or more.", "A Bader charge is not an oxidation state: in a salt it's usually smaller, and in an alloy it also counts how the atoms share the space.", "Our own script averages the atoms' charges, and gives any maximum of the density on a bond between two like atoms of a non-metal or metalloid to those atoms.", "Electrons between the atoms, as in an electride, count as an atom's unless the density has a maximum there."], "structure": {"cell": {"a": 2.778, "c": 3.628}, "sites": [["Ni", "1a", 0, 0, 0], ["Ni", "1d", 0.5, 0.5, 0.5], ["N", "1b", 0, 0, 0.5]], "relaxed_in": "r²SCAN", "starting_structure": "a calculated one from the Open Quantum Materials Database"}, "values": {"mean_charges_e": {"Ni": 0.6, "N": -1.21}, "charges_of_unlike_sites_e": {"Ni1": 0.45, "Ni2": 0.76}, "mean_basin_volumes_Å3": {"Ni": 10.0, "N": 8.1}}, "ground_state": {"method": "r²SCAN", "program": "our DFT code", "energy_above_hull_meV_per_atom": 95, "magnetic_order": "none"}, "run_times": {"this_property": ["Our DFT code, r²SCAN single point with Bader charges (3 atoms, 7,436 k-points): 15 s on 4 vCPUs (AMD EPYC)."]}}